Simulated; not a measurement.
{"material": "amorphous Al₀.₉Hf₀.₁O₁.₅₅ on GaAs", "family": "amorphous insulators on silicon, germanium and other cubic channels", "design": {"channel": "GaAs", "host": "Al", "guest": "Hf", "share": 0.1, "nitrogen": 0}, "what": "one periodic stack of amorphous Al₀.₉Hf₀.₁O₁.₅₅ and GaAs(001), with two interfaces", "formula": "Al54Ga48Hf6As40O105", "method": "A stack is periodic, with two abrupt interfaces on GaAs(001), and has no native oxide, interlayer, hydrogen or fixed charge. Both of the channel's faces end in Ga. The insulator has just enough extra anions to take the electrons of the faces' cut bonds. The insulator was melted and quenched between the faces by the learned potential PET-MAD, with every mass set to 25 u, under restraints that keep the channel whole, its back bonds free of anions, the anions apart and the film unpolarised. Then r²SCAN relaxed it for up to about eight steps at one k-point, with the channel's inner planes held, and lined up the two sides by the potentials at their atoms. The insulator's edges are medians over 6 cells of the glass alone, which PET-MAD quenched and r²SCAN relaxed. They are from PBE0 with 1/ε∞ of exact exchange, in one snapshot of PET-MAD's zero-point and 300 K vibrations. The channel's edges are HSE06's at r²SCAN's lattice, with the valence edge raised as spin–orbit coupling raises r²SCAN's. The code is our DFT code, but for the channel's lattice and spin–orbit shift and the glass's ε∞, which are VASP's.", "check_against_measurements": {"summary": "This method failed its check, against internal photoemission from one group on 12 channels and photoemission from seven groups on silicon. Between channels, a change in the insulator's conduction edge over the channel's valence edge was 0.68 eV off (root mean square), where 0.5 was allowed and predicting no change gives 0.70. A change of insulator was 0.69 eV off for electrons, against 0.64, and 0.87 for holes, against 0.92. Without silica, both were about twice as far off as predicting no change. Against internal photoemission, the conduction edges of insulators other than silica lay 0.5 eV too low on silicon, on average, and 0.5 eV too high on germanium. Barriers for holes were 0.7 eV too high on average, and Al₂O₃'s and HfO₂'s on silicon 0.9 to 2.3 eV too high. Nine of the alloy channels weren't compared, SiGe among them. The channel's gap, which the barrier for electrons subtracts, is unchecked, as are the density, the permittivity and the bonds.", "properties": {}}, "caveats": ["The potential feels no long-range field, and it sets where the ions near the interface end up, and so the interface's dipole. Melting eight pairs again in r²SCAN moved their mean barriers by up to 0.7 eV, and the standard errors leave that out.", "A stack has a gap if r²SCAN gives it over 0.3 eV at its one k-point. The others are averaged in, and the mean is unsound if they are the majority.", "By our own rule, a cell is partly crystallised if its cations' strongest Bragg peak is over half a perfect crystal's. Glassy ones have 0.15 to 0.4 of it, and some lie between.", "The hybrid's gaps of these glasses can miss those of real films by about 2 eV either way. Silica's is 9.9 eV against a measured 8.9 (Afanas'ev and Stesmans, 2000)."], "against_photoemission": "This very pair wasn't compared. In the check's Al₂O₃ on GaAs, the insulator's conduction edge over the channel's valence edge is 0.12 eV below one group's measured value, and the barrier for holes is 1.19 eV above what follows from that group's gap of the insulator. This design may miss by another amount.", "this_stack": {"electron_barrier_ev": 2.282, "hole_barrier_ev": 3.593, "r2scan_gap_at_one_k_point_ev": 1.442}, "mean_of_all_stacks": {"electron_barrier_ev": 2.441, "hole_barrier_ev": 3.434, "percent_with_a_gap": 100.0}, "partly_crystallised": false, "strongest_bragg_peak_of_the_cations": 0.18, "mean_atom_of_the_channel_faces": {"bonds_to_insulator_anions": 2.062, "bonds_to_insulator_cations": 0.312, "bonds_along_the_face": 0.0, "share_with_under_four_bonds": 0.0}, "largest_force_left_ev_angstrom": 0.051, "quench_ps": 13.8, "structure_from_learned_potential": {"lattice_angstrom": [[11.336, 0.0, 0.0], [0.0, 11.336, 0.0], [0.0, 0.0, 31.241]], "sites_fractional": [["Ga", 0.02, 0.0111, 0.4467], ["Ga", 0.2398, 0.2602, 0.4413], ["Ga", 0.9365, 0.4592, 0.4563], ["Ga", 0.2374, 0.7595, 0.4556], ["Ga", 0.5305, 0.0364, 0.4664], ["Ga", 0.7377, 0.2449, 0.4556], ["Ga", 0.4964, 0.505, 0.449], ["Ga", 0.7236, 0.7517, 0.4698], ["As", 0.103, 0.386, 0.4056], ["As", 0.3907, 0.133, 0.4108], ["As", 0.1296, 0.8761, 0.404], ["As", 0.3618, 0.6296, 0.4085], ["As", 0.6233, 0.3742, 0.4081], ["As", 0.8714, 0.1273, 0.4097], ["As", 0.6261, 0.8865, 0.4152], ["As", 0.8581, 0.6298, 0.4171], ["Ga", 0.9963, 0.2472, 0.3615], ["Ga", 0.2601, 0.0066, 0.3634], ["Ga", 0.997, 0.7441, 0.3647], ["Ga", 0.2458, 0.5025, 0.3622], ["Ga", 0.5022, 0.2521, 0.3618], ["Ga", 0.748, 0.9993, 0.3644], ["Ga", 0.4986, 0.7558, 0.3659], ["Ga", 0.7503, 0.5023, 0.3643], ["As", 0.125, 0.125, 0.3175], ["As", 0.375, 0.375, 0.3175], ["As", 0.125, 0.625, 0.3175], ["As", 0.375, 0.875, 0.3175], ["As", 0.625, 0.125, 0.3175], ["As", 0.875, 0.375, 0.3175], ["As", 0.625, 0.625, 0.3175], ["As", 0.875, 0.875, 0.3175], ["Ga", 0.0, 0.0, 0.2722], ["Ga", 0.25, 0.25, 0.2722], ["Ga", 0.0, 0.5, 0.2722], ["Ga", 0.25, 0.75, 0.2722], ["Ga", 0.5, 0.0, 0.2722], ["Ga", 0.75, 0.25, 0.2722], ["Ga", 0.5, 0.5, 0.2722], ["Ga", 0.75, 0.75, 0.2722], ["As", 0.125, 0.375, 0.2268], ["As", 0.375, 0.125, 0.2268], ["As", 0.125, 0.875, 0.2268], ["As", 0.375, 0.625, 0.2268], ["As", 0.625, 0.375, 0.2268], ["As", 0.875, 0.125, 0.2268], ["As", 0.625, 0.875, 0.2268], ["As", 0.875, 0.625, 0.2268], ["Ga", 0.0, 0.25, 0.1814], ["Ga", 0.25, 0.0, 0.1814], ["Ga", 0.0, 0.75, 0.1814], ["Ga", 0.25, 0.5, 0.1814], ["Ga", 0.5, 0.25, 0.1814], ["Ga", 0.75, 0.0, 0.1814], ["Ga", 0.5, 0.75, 0.1814], ["Ga", 0.75, 0.5, 0.1814], ["As", 0.125, 0.125, 0.1361], ["As", 0.375, 0.375, 0.1361], ["As", 0.125, 0.625, 0.1361], ["As", 0.375, 0.875, 0.1361], ["As", 0.625, 0.125, 0.1361], ["As", 0.875, 0.375, 0.1361], ["As", 0.625, 0.625, 0.1361], ["As", 0.875, 0.875, 0.1361], ["Ga", 0.0047, 0.0009, 0.0873], ["Ga", 0.2441, 0.2574, 0.0907], ["Ga", 0.9996, 0.4996, 0.089], ["Ga", 0.2516, 0.7573, 0.0887], ["Ga", 0.4982, 0.9977, 0.0903], ["Ga", 0.757, 0.2527, 0.0897], ["Ga", 0.5003, 0.5019, 0.0909], ["Ga", 0.7499, 0.753, 0.089], ["As", 0.1245, 0.3788, 0.0396], ["As", 0.3757, 0.1364, 0.0492], ["As", 0.1462, 0.8951, 0.0398], ["As", 0.3824, 0.6291, 0.0454], ["As", 0.6419, 0.3927, 0.0447], ["As", 0.8853, 0.1375, 0.0416], ["As", 0.6251, 0.8798, 0.0427], ["As", 0.8906, 0.639, 0.0436], ["Ga", 0.0286, 0.234, 0.9887], ["Ga", 0.2607, 0.0525, 0.9899], ["Ga", 0.0376, 0.753, 0.9982], ["Ga", 0.238, 0.5294, 0.0001], ["Ga", 0.5231, 0.2482, 0.0108], ["Ga", 0.7393, 0.0286, 0.0018], ["Ga", 0.5211, 0.7343, 0.9971], ["Ga", 0.7526, 0.5356, 0.998], ["O", 0.9394, 0.4997, 0.6353], ["O", 0.4526, 0.591, 0.8245], ["O", 0.1703, 0.9082, 0.6422], ["Al", 0.8934, 0.5989, 0.5924], ["O", 0.2061, 0.0071, 0.5338], ["Al", 0.5012, 0.3784, 0.5839], ["O", 0.752, 0.773, 0.9031], ["Hf", 0.1042, 0.7742, 0.819], ["O", 0.3891, 0.0178, 0.9529], ["Al", 0.9722, 0.1898, 0.7485], ["Al", 0.9668, 0.0319, 0.5514], ["O", 0.711, 0.9563, 0.7493], ["O", 0.4409, 0.7904, 0.8667], ["Al", 0.2599, 0.7357, 0.7421], ["O", 0.7161, 0.2429, 0.5727], ["Al", 0.7486, 0.1014, 0.769], ["O", 0.9951, 0.7797, 0.9444], ["O", 0.4463, 0.0272, 0.5149], ["O", 0.0587, 0.0913, 0.5986], ["O", 0.5373, 0.506, 0.6152], ["O", 0.1054, 0.6798, 0.6596], ["Hf", 0.831, 0.7805, 0.8403], ["O", 0.474, 0.6446, 0.5498], ["O", 0.8606, 0.0961, 0.7202], ["O", 0.3035, 0.5855, 0.7468], ["O", 0.9087, 0.2362, 0.6435], ["O", 0.8137, 0.005, 0.5515], ["O", 0.224, 0.689, 0.8889], ["O", 0.8141, 0.366, 0.4878], ["Al", 0.4638, 0.4288, 0.8273], ["Al", 0.5203, 0.1071, 0.9399], ["O", 0.6853, 0.2269, 0.7418], ["O", 0.4575, 0.2623, 0.9568], ["O", 0.6421, 0.0818, 0.8117], ["O", 0.9031, 0.4509, 0.8499], ["Al", 0.3957, 0.1448, 0.63], ["Al", 0.0813, 0.6764, 0.9169], ["O", 0.7661, 0.5417, 0.5676], ["O", 0.5549, 0.6239, 0.8986], ["O", 0.6507, 0.8063, 0.8189], ["Al", 0.7286, 0.7389, 0.6462], ["O", 0.2521, 0.3235, 0.741], ["O", 0.3226, 0.8271, 0.7052], ["Al", 0.7127, 0.8599, 0.5561], ["O", 0.9048, 0.8099, 0.7056], ["O", 0.7369, 0.4587, 0.7683], ["Al", 0.0548, 0.5435, 0.6739], ["O", 0.8718, 0.7306, 0.6218], ["O", 0.1386, 0.1358, 0.9647], ["Al", 0.2442, 0.3894, 0.618], ["O", 0.8804, 0.1395, 0.797], ["O", 0.4233, 0.7655, 0.9494], ["O", 0.9568, 0.5697, 0.717], ["Hf", 0.3485, 0.8743, 0.6472], ["Al", 0.4967, 0.734, 0.5047], ["O", 0.6002, 0.4251, 0.544], ["Al", 0.9161, 0.4364, 0.9102], ["Al", 0.7943, 0.2271, 0.6943], ["O", 0.2519, 0.5613, 0.5344], ["Al", 0.7002, 0.6311, 0.9169], ["Al", 0.0615, 0.4873, 0.8498], ["Hf", 0.803, 0.4843, 0.7071], ["O", 0.9519, 0.8429, 0.7952], ["O", 0.6566, 0.1359, 0.4928], ["O", 0.2928, 0.5425, 0.6155], ["Al", 0.5629, 0.6945, 0.8463], ["O", 0.3483, 0.9815, 0.8749], ["O", 0.4506, 0.9331, 0.7902], ["O", 0.6474, 0.6435, 0.9738], ["O", 0.3526, 0.3611, 0.5717], ["Al", 0.343, 0.9287, 0.5342], ["O", 0.9924, 0.9484, 0.5002], ["Al", 0.6706, 0.2548, 0.6277], ["Al", 0.9521, 0.7188, 0.7484], ["O", 0.0033, 0.65, 0.5574], ["Hf", 0.3795, 0.6226, 0.9079], ["Al", 0.9876, 0.8006, 0.5264], ["O", 0.7189, 0.6095, 0.8506], ["O", 0.8669, 0.6473, 0.7891], ["O", 0.389, 0.411, 0.4767], ["Al", 0.8797, 0.1043, 0.8537], ["Hf", 0.0106, 0.8214, 0.6473], ["O", 0.6172, 0.1306, 0.9839], ["Al", 0.6224, 0.0015, 0.6413], ["O", 0.6992, 0.1289, 0.6577], ["O", 0.1048, 0.7235, 0.4919], ["O", 0.9231, 0.9789, 0.6572], ["Al", 0.3675, 0.3518, 0.9252], ["O", 0.0461, 0.5236, 0.9051], ["Al", 0.1404, 0.0837, 0.821], ["Al", 0.3626, 0.4406, 0.7378], ["O", 0.3039, 0.8187, 0.5751], ["O", 0.595, 0.3275, 0.8277], ["O", 0.6618, 0.7393, 0.5932], ["Al", 0.0397, 0.3278, 0.5366], ["Al", 0.4379, 0.8959, 0.9135], ["O", 0.4019, 0.4529, 0.6849], ["Al", 0.6289, 0.3437, 0.7719], ["Al", 0.2967, 0.5868, 0.8049], ["Al", 0.7403, 0.9264, 0.9122], ["O", 0.5841, 0.9651, 0.9167], ["O", 0.7974, 0.5085, 0.9366], ["O", 0.1841, 0.9365, 0.8195], ["O", 0.1137, 0.3554, 0.5868], ["Al", 0.1601, 0.1366, 0.5096], ["O", 0.2872, 0.2498, 0.6481], ["O", 0.4946, 0.4114, 0.7654], ["O", 0.2767, 0.1681, 0.8251], ["O", 0.7187, 0.6164, 0.6796], ["O", 0.1493, 0.1169, 0.4548], ["O", 0.6122, 0.8352, 0.5125], ["O", 0.1359, 0.4094, 0.6662], ["Al", 0.9994, 0.1116, 0.6511], ["O", 0.2064, 0.2888, 0.5077], ["O", 0.3615, 0.8104, 0.4924], ["O", 0.6242, 0.9901, 0.584], ["O", 0.0284, 0.8841, 0.5751], ["O", 0.1196, 0.3436, 0.8471], ["O", 0.725, 0.3563, 0.6667], ["O", 0.3239, 0.4868, 0.951], ["O", 0.8264, 0.7804, 0.5194], ["O", 0.7695, 0.1918, 0.8766], ["Al", 0.9734, 0.3552, 0.6166], ["O", 0.9004, 0.3189, 0.7244], ["Al", 0.4221, 0.5615, 0.649], ["O", 0.9913, 0.7234, 0.8653], ["Al", 0.3373, 0.6606, 0.5793], ["O", 0.5828, 0.637, 0.4727], ["Al", 0.3512, 0.1354, 0.873], ["O", 0.1073, 0.7399, 0.752], ["O", 0.0815, 0.1661, 0.6961], ["Al", 0.6911, 0.1018, 0.5491], ["O", 0.5015, 0.1668, 0.8847], ["O", 0.1396, 0.5838, 0.8174], ["Al", 0.3033, 0.4128, 0.5218], ["O", 0.1435, 0.6381, 0.9743], ["O", 0.993, 0.3042, 0.9301], ["O", 0.4719, 0.0181, 0.6562], ["O", 0.289, 0.7512, 0.8001], ["O", 0.2662, 0.2418, 0.9045], ["O", 0.0143, 0.174, 0.5253], ["O", 0.3115, 0.4237, 0.8077], ["Al", 0.6126, 0.5884, 0.5738], ["Al", 0.2137, 0.2983, 0.7994], ["O", 0.5162, 0.2461, 0.6154], ["O", 0.8257, 0.9566, 0.8632], ["O", 0.4192, 0.7132, 0.6342], ["O", 0.0418, 0.121, 0.865], ["Al", 0.8035, 0.5257, 0.8149], ["Al", 0.1692, 0.9795, 0.5909], ["Al", 0.1058, 0.5919, 0.5223], ["Al", 0.3515, 0.8841, 0.8278], ["Al", 0.6314, 0.1899, 0.8532], ["Al", 0.6003, 0.9354, 0.7921], ["O", 0.7014, 0.8845, 0.6651], ["O", 0.1004, 0.1869, 0.7805], ["O", 0.8124, 0.9849, 0.9546], ["O", 0.42, 0.4352, 0.8826], ["Al", 0.8171, 0.9426, 0.7032], ["O", 0.0433, 0.4597, 0.5026], ["Al", 0.1071, 0.2439, 0.8944], ["O", 0.3181, 0.0351, 0.6016], ["Al", 0.7594, 0.389, 0.5448], ["Al", 0.1895, 0.2767, 0.6929], ["O", 0.9075, 0.3654, 0.5649]]}, "structure_after_r2scan": {"lattice_angstrom": [[11.336, 0.0, 0.0], [0.0, 11.336, 0.0], [0.0, 0.0, 31.241]], "sites_fractional": [["Ga", 0.0151, 0.999, 0.447], ["Ga", 0.2316, 0.2473, 0.4419], ["Ga", 0.9303, 0.4463, 0.4568], ["Ga", 0.2316, 0.7452, 0.4554], ["Ga", 0.5239, 0.0258, 0.4666], ["Ga", 0.7318, 0.2329, 0.4559], ["Ga", 0.494, 0.4932, 0.4497], ["Ga", 0.7185, 0.7396, 0.4699], ["As", 0.0999, 0.3792, 0.4065], ["As", 0.3872, 0.1275, 0.4112], ["As", 0.1284, 0.8678, 0.4041], ["As", 0.3607, 0.621, 0.4086], ["As", 0.6218, 0.3666, 0.4082], ["As", 0.8693, 0.1203, 0.4103], ["As", 0.6237, 0.8796, 0.4156], ["As", 0.8562, 0.6211, 0.418], ["Ga", 0.9926, 0.2428, 0.3617], ["Ga", 0.2571, 0.003, 0.3637], ["Ga", 0.9934, 0.7394, 0.3648], ["Ga", 0.2423, 0.4974, 0.3623], ["Ga", 0.4984, 0.2483, 0.3618], ["Ga", 0.7446, 0.995, 0.3643], ["Ga", 0.4964, 0.7524, 0.3662], ["Ga", 0.7479, 0.4986, 0.3645], ["As", 0.125, 0.125, 0.3175], ["As", 0.375, 0.375, 0.3175], ["As", 0.125, 0.625, 0.3175], ["As", 0.375, 0.875, 0.3175], ["As", 0.625, 0.125, 0.3175], ["As", 0.875, 0.375, 0.3175], ["As", 0.625, 0.625, 0.3175], ["As", 0.875, 0.875, 0.3175], ["Ga", 0.0, 0.0, 0.2722], ["Ga", 0.25, 0.25, 0.2722], ["Ga", 0.0, 0.5, 0.2722], ["Ga", 0.25, 0.75, 0.2722], ["Ga", 0.5, 0.0, 0.2722], ["Ga", 0.75, 0.25, 0.2722], ["Ga", 0.5, 0.5, 0.2722], ["Ga", 0.75, 0.75, 0.2722], ["As", 0.125, 0.375, 0.2268], ["As", 0.375, 0.125, 0.2268], ["As", 0.125, 0.875, 0.2268], ["As", 0.375, 0.625, 0.2268], ["As", 0.625, 0.375, 0.2268], ["As", 0.875, 0.125, 0.2268], ["As", 0.625, 0.875, 0.2268], ["As", 0.875, 0.625, 0.2268], ["Ga", 0.0, 0.25, 0.1814], ["Ga", 0.25, 0.0, 0.1814], ["Ga", 0.0, 0.75, 0.1814], ["Ga", 0.25, 0.5, 0.1814], ["Ga", 0.5, 0.25, 0.1814], ["Ga", 0.75, 0.0, 0.1814], ["Ga", 0.5, 0.75, 0.1814], ["Ga", 0.75, 0.5, 0.1814], ["As", 0.125, 0.125, 0.1361], ["As", 0.375, 0.375, 0.1361], ["As", 0.125, 0.625, 0.1361], ["As", 0.375, 0.875, 0.1361], ["As", 0.625, 0.125, 0.1361], ["As", 0.875, 0.375, 0.1361], ["As", 0.625, 0.625, 0.1361], ["As", 0.875, 0.875, 0.1361], ["Ga", 0.0058, 0.9984, 0.0874], ["Ga", 0.2457, 0.2545, 0.0907], ["Ga", 0.001, 0.4974, 0.0888], ["Ga", 0.2527, 0.754, 0.0888], ["Ga", 0.5005, 0.9945, 0.0905], ["Ga", 0.7574, 0.2503, 0.0897], ["Ga", 0.5018, 0.499, 0.091], ["Ga", 0.7508, 0.7504, 0.0891], ["As", 0.1229, 0.3713, 0.04], ["As", 0.3759, 0.1299, 0.0498], ["As", 0.1454, 0.8886, 0.0401], ["As", 0.3805, 0.6228, 0.0457], ["As", 0.6403, 0.3865, 0.0445], ["As", 0.8831, 0.1311, 0.042], ["As", 0.6229, 0.8721, 0.0428], ["As", 0.89, 0.6353, 0.0438], ["Ga", 0.0266, 0.2234, 0.9896], ["Ga", 0.2609, 0.04, 0.9916], ["Ga", 0.0367, 0.7457, 0.9981], ["Ga", 0.2368, 0.5201, 0.0008], ["Ga", 0.5231, 0.2394, 0.0107], ["Ga", 0.7382, 0.0191, 0.0022], ["Ga", 0.5193, 0.7239, 0.997], ["Ga", 0.7525, 0.528, 0.999], ["O", 0.9329, 0.4801, 0.6357], ["O", 0.448, 0.574, 0.8259], ["O", 0.1636, 0.8879, 0.6424], ["Al", 0.888, 0.5795, 0.5924], ["O", 0.2001, 0.9908, 0.5344], ["Al", 0.4956, 0.3597, 0.5831], ["O", 0.7492, 0.7574, 0.9039], ["Hf", 0.1009, 0.757, 0.8194], ["O", 0.3873, 0.003, 0.9541], ["Al", 0.9687, 0.1708, 0.7483], ["Al", 0.9622, 0.0143, 0.5511], ["O", 0.7062, 0.9374, 0.7494], ["O", 0.4389, 0.7738, 0.8673], ["Al", 0.2552, 0.7174, 0.7421], ["O", 0.7095, 0.2263, 0.5735], ["Al", 0.7453, 0.082, 0.7692], ["O", 0.995, 0.7701, 0.9442], ["O", 0.4377, 0.0135, 0.5147], ["O", 0.0519, 0.0713, 0.5989], ["O", 0.5314, 0.4876, 0.6147], ["O", 0.0979, 0.6602, 0.6597], ["Hf", 0.8282, 0.7635, 0.8407], ["O", 0.4683, 0.6293, 0.5498], ["O", 0.8557, 0.077, 0.7207], ["O", 0.3001, 0.5677, 0.7473], ["O", 0.9034, 0.2168, 0.6443], ["O", 0.8085, 0.989, 0.5515], ["O", 0.2207, 0.6766, 0.8895], ["O", 0.8087, 0.3526, 0.4883], ["Al", 0.4592, 0.411, 0.8277], ["Al", 0.5175, 0.0923, 0.9409], ["O", 0.6812, 0.2081, 0.7428], ["O", 0.4531, 0.2483, 0.9574], ["O", 0.6389, 0.062, 0.8122], ["O", 0.8994, 0.4357, 0.8513], ["Al", 0.3902, 0.1268, 0.6305], ["Al", 0.0786, 0.6632, 0.9173], ["O", 0.7598, 0.5233, 0.5684], ["O", 0.5519, 0.6073, 0.8999], ["O", 0.6471, 0.7882, 0.8191], ["Al", 0.7217, 0.7199, 0.6459], ["O", 0.2476, 0.3055, 0.7412], ["O", 0.3165, 0.8108, 0.7055], ["Al", 0.7068, 0.8434, 0.556], ["O", 0.9002, 0.791, 0.7063], ["O", 0.7326, 0.4408, 0.7691], ["Al", 0.0482, 0.524, 0.6741], ["O", 0.8653, 0.7101, 0.6221], ["O", 0.1379, 0.1245, 0.9684], ["Al", 0.2388, 0.3712, 0.6177], ["O", 0.8771, 0.1188, 0.7974], ["O", 0.4194, 0.7506, 0.9498], ["O", 0.9515, 0.5501, 0.7176], ["Hf", 0.3424, 0.8569, 0.6474], ["Al", 0.492, 0.7195, 0.5049], ["O", 0.5944, 0.4079, 0.5434], ["Al", 0.9134, 0.4225, 0.9112], ["Al", 0.7895, 0.2084, 0.6948], ["O", 0.2461, 0.5449, 0.5347], ["Al", 0.6974, 0.6158, 0.9176], ["Al", 0.0577, 0.4719, 0.8506], ["Hf", 0.7976, 0.4658, 0.7072], ["O", 0.9476, 0.8252, 0.7956], ["O", 0.6516, 0.1225, 0.4931], ["O", 0.2871, 0.5243, 0.6154], ["Al", 0.5608, 0.6773, 0.847], ["O", 0.3454, 0.9647, 0.8756], ["O", 0.4464, 0.9154, 0.7906], ["O", 0.6466, 0.634, 0.975], ["O", 0.3466, 0.3434, 0.5716], ["Al", 0.3363, 0.9117, 0.5334], ["O", 0.987, 0.9318, 0.4999], ["Al", 0.6639, 0.2368, 0.6284], ["Al", 0.9479, 0.7001, 0.7488], ["O", 0.9966, 0.6318, 0.5573], ["Hf", 0.3765, 0.6068, 0.9075], ["Al", 0.9812, 0.7835, 0.5258], ["O", 0.7155, 0.5924, 0.8516], ["O", 0.8641, 0.6288, 0.79], ["O", 0.388, 0.3991, 0.4775], ["Al", 0.876, 0.087, 0.854], ["Hf", 0.0042, 0.802, 0.647], ["O", 0.6155, 0.1204, 0.9844], ["Al", 0.6173, 0.9831, 0.6415], ["O", 0.6927, 0.1111, 0.6586], ["O", 0.099, 0.7071, 0.4916], ["O", 0.9175, 0.9595, 0.6577], ["Al", 0.3624, 0.3371, 0.9259], ["O", 0.0437, 0.5091, 0.9061], ["Al", 0.1362, 0.0664, 0.8214], ["Al", 0.3584, 0.4228, 0.7377], ["O", 0.2983, 0.803, 0.5753], ["O", 0.5894, 0.3086, 0.8279], ["O", 0.6556, 0.7218, 0.593], ["Al", 0.0332, 0.3113, 0.5369], ["Al", 0.4355, 0.8804, 0.914], ["O", 0.3965, 0.435, 0.6848], ["Al", 0.6241, 0.3259, 0.7721], ["Al", 0.293, 0.569, 0.8051], ["Al", 0.7392, 0.9108, 0.9132], ["O", 0.5823, 0.9491, 0.9185], ["O", 0.7962, 0.496, 0.9382], ["O", 0.1808, 0.9194, 0.8209], ["O", 0.1073, 0.3366, 0.5874], ["Al", 0.1569, 0.1215, 0.5102], ["O", 0.2821, 0.2323, 0.6484], ["O", 0.4907, 0.3952, 0.7656], ["O", 0.2721, 0.1515, 0.826], ["O", 0.7136, 0.5983, 0.6802], ["O", 0.1454, 0.1035, 0.4554], ["O", 0.6061, 0.8222, 0.5127], ["O", 0.1297, 0.3904, 0.6666], ["Al", 0.9939, 0.092, 0.6513], ["O", 0.2026, 0.274, 0.5076], ["O", 0.3559, 0.794, 0.4928], ["O", 0.6194, 0.974, 0.5844], ["O", 0.0229, 0.8648, 0.5748], ["O", 0.1156, 0.3281, 0.8474], ["O", 0.7187, 0.3371, 0.6676], ["O", 0.3222, 0.474, 0.9519], ["O", 0.8202, 0.764, 0.5198], ["O", 0.7657, 0.1745, 0.8767], ["Al", 0.9672, 0.3354, 0.6169], ["O", 0.8956, 0.3001, 0.725], ["Al", 0.4165, 0.5427, 0.6486], ["O", 0.988, 0.7062, 0.866], ["Al", 0.3313, 0.6441, 0.5794], ["O", 0.5815, 0.624, 0.4736], ["Al", 0.3473, 0.1187, 0.8738], ["O", 0.103, 0.7206, 0.7528], ["O", 0.0764, 0.1465, 0.6965], ["Al", 0.6861, 0.0855, 0.5491], ["O", 0.498, 0.1496, 0.8854], ["O", 0.1372, 0.5666, 0.8184], ["Al", 0.2995, 0.3978, 0.5216], ["O", 0.1398, 0.6273, 0.9757], ["O", 0.9914, 0.2903, 0.9307], ["O", 0.4671, 0.0004, 0.6566], ["O", 0.2855, 0.7337, 0.8004], ["O", 0.2615, 0.2252, 0.9054], ["O", 0.0102, 0.1574, 0.5256], ["O", 0.3078, 0.4057, 0.8079], ["Al", 0.6065, 0.5706, 0.5733], ["Al", 0.2093, 0.2811, 0.7994], ["O", 0.5098, 0.2285, 0.6157], ["O", 0.8238, 0.9396, 0.8642], ["O", 0.4121, 0.6952, 0.6345], ["O", 0.0379, 0.1048, 0.8656], ["Al", 0.7992, 0.5081, 0.8155], ["Al", 0.1631, 0.9599, 0.5912], ["Al", 0.1004, 0.5755, 0.5221], ["Al", 0.3481, 0.8665, 0.8284], ["Al", 0.6275, 0.1713, 0.8534], ["Al", 0.5959, 0.9167, 0.7918], ["O", 0.6964, 0.8657, 0.6652], ["O", 0.096, 0.1698, 0.781], ["O", 0.8108, 0.9709, 0.9556], ["O", 0.4144, 0.4185, 0.8829], ["Al", 0.8121, 0.9231, 0.7032], ["O", 0.0371, 0.4426, 0.5032], ["Al", 0.1029, 0.2292, 0.8941], ["O", 0.3096, 0.0182, 0.6034], ["Al", 0.7534, 0.3722, 0.545], ["Al", 0.1839, 0.2583, 0.6929], ["O", 0.901, 0.3471, 0.5655]]}, "definitions": "The barrier for holes is the channel's valence edge less the insulator's, and that for electrons is the insulator's conduction edge less the channel's. By our own rule, the glass's valence edge passes over one filled level for every 20 anions, which in oxides usually puts it 0.2 to 0.7 eV under the highest, and with nitrogen can put it further. Its conduction edge passes over up to as many empty levels that are spread over fewer than ten atoms.", "run_times": ["r²SCAN and HSE06 on the channel's crystal in our DFT code (8 atoms): 46 s on 16 vCPUs (Intel Xeon).", "melt, quench and vibrations of the glass with PET-MAD, 6 runs (120 atoms): 1,011 to 3,952 s each on 4 vCPUs (AMD EPYC, Intel Xeon).", "r²SCAN relaxation of the glass in our DFT code, 6 runs (120 atoms): 106 to 282 s each on 16 vCPUs (AMD EPYC, Intel Xeon).", "levels of the glass in our DFT code, once with HSE06 and twice with dielectric-dependent PBE0, 6 runs (120 atoms): 231 to 403 s each on 16 vCPUs (AMD EPYC, Intel Xeon).", "melt and quench of the insulator on the channel with PET-MAD, 10 runs (253 atoms): 1,034 to 4,592 s each on 16 vCPUs (AMD EPYC).", "r²SCAN relaxation of the stack in our DFT code, 10 runs (253 atoms): 225 to 399 s each on 16 vCPUs (AMD EPYC, Intel Xeon)."]}